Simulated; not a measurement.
{"what": "The passage of one Al atom through monolayer 1T-ZrS₂ with no defect.", "series": ["Metals through monolayer 1T-ZrS₂ with no defect (the metal changes)", "Al through openings in monolayer 1T-ZrS₂ (the opening changes)", "Al through sheets with no defect (the sheet changes)"], "method": "Plane-wave PAW DFT in our DFT code, with a smooth cutoff about 330 eV, Gaussian smearing of 0.01 eV, a dipole correction and a search for lower electronic states at each minimum and top. Structures, and every value that names no other method, are from r²SCAN+rVV10 on Γ alone, at its own lattice constant. The values of HSE06+rVV10, rev-vdW-DF2, RPBE are single points at those structures, and not their own minima or saddles. HSE06's rVV10 has our DFT code's own fitted damping. RPBE has no dispersion. Each value under energies includes the change that r²SCAN+rVV10 gave on a Γ-centred 3×3 k-mesh. The periodic cell is neutral, with one guest, and the sheet free-standing, with no substrate, metal film or field. Energies are static, with no zero-point or thermal terms, and with collinear spin and no spin–orbit coupling.", "search": "The learned potential PET-MAD-S 1.6 proposed the structures: it dropped the atom on up to ten spots of each face (or of one, where they're alike) and put it at 16 random places in the sheet, all within 2.4 Å of the cell's middle, and relaxed 12 ways through, of which 1 had its minima relaxed in DFT. The minima and tops given here were then relaxed in r²SCAN+rVV10, with every atom free and the cell fixed, the tops by a climbing elastic band. The atom was also dropped on any of the usual sites that those lacked in r²SCAN+rVV10 itself. The path is the lowest over all those hops, which may be joined through copies by symmetry. Hops that looked far lower than the highest weren't climbed. No path was tried on which the atom stays behind in place of one of the sheet's, so a lower route may exist. The landings and the path were chosen on the coarser k-mesh. In choosing the deepest minimum, two more within 0.15 eV of the lowest were also compared on the finer one.", "lab_check": "The barriers are unchecked, as we found no measured one for a metal's passage through a known opening. Against related measurements, mostly on supported sheets or bulk crystals, r²SCAN+rVV10 missed two of our marks. Taking a top under the free atom's energy plus 0.3 eV as passable, it gave 4 of 5 reported outcomes (3 of them inferred with DFT's help), but not the only one that was blocked, Au at bilayer silica. For K on graphene it gave a binding 46% (0.46 eV) stronger, and a height just over 7% lower, than those on graphite, against marks of 25% and 7%. It met our marks on 6 bond lengths in graphene's holes (1.2% off on average; 4 are EXAFS fits of N-doped carbon powders) and on adatoms' sites and magnetism (5 of 6 right, but not Co's site).", "known_errors": "The search can miss a lower path or minimum. A second one, with other random starts and twice the effort, moved 5 of 58 random cases' barriers by over 0.1 eV: one down by 0.4 eV (53%), and four up by 8 to 14%. Another learned potential led DFT to a barrier over 0.1 eV lower in 2 of 27 (by 4 to 5%), and to such a deeper minimum in 1 of 28 (by 7% of its binding). Cells about twice as large moved 10 barriers by 0.05 eV on average (1.5% of their mean, but 45% of the smallest), and their binding energies by up to 7%, though the cases that depend most on the k-mesh weren't among them. In 4 cases VASP, on the same structures, differed by up to 0.02 eV in the barrier (at most 8%) and up to 0.13 eV in the binding energy (29% of that one).", "definitions": "A minimum counts if the guest has pulled none of the sheet's atoms from its place, or else only where no other was found. A landing is the lowest such one that an atom dropped from that side relaxed into, which can lie within the sheet, or at which the proposed paths stopped at over 1.9 Å from the middle on that side, if the way from there has the same top. A barrier is the path's top over that landing, so it leaves out the energy to get away again afterwards. The binding energy is the free atom's and the empty sheet's, less that of the deepest minimum that counts, which needn't lie on the path. A height is over the sheet's middle plane, as that lies about the atom. The solid metal is fcc Al.", "doubts": ["Some of these results are doubtful; see the notes after them."], "empty_sheet": {"cell": "Zr16S32", "unstrained_lattice_constant_A": 3.678, "faces_are_alike": true, "widest_straight_channel_radius_to_the_nuclei_A": 1.21, "cell_moment_muB": {"r²SCAN+rVV10": 0.0, "HSE06+rVV10": 0.0, "rev-vdW-DF2": 0.0, "RPBE": 0.0}, "highest_filled_and_lowest_empty_level_from_the_upper_vacuum_eV": {"r²SCAN+rVV10": [-6.78, -5.27], "HSE06+rVV10": [-7.12, -5.12]}}, "free_atom_moment_muB": {"r²SCAN+rVV10": 1.0, "HSE06+rVV10": 1.0, "rev-vdW-DF2": 1.0, "RPBE": 1.0}, "energies": {"barrier_from_above_eV": {"r²SCAN+rVV10": 2.88, "HSE06+rVV10": 2.69, "rev-vdW-DF2": 2.55, "RPBE": 2.44}, "binding_energy_eV": {"r²SCAN+rVV10": 2.58, "HSE06+rVV10": 2.54, "rev-vdW-DF2": 2.67, "RPBE": 2.27}, "top_over_the_free_atom_eV": {"r²SCAN+rVV10": 0.38, "HSE06+rVV10": 0.46, "rev-vdW-DF2": 0.13, "RPBE": 0.35}, "top_over_the_deepest_minimum_eV": {"r²SCAN+rVV10": 2.96, "HSE06+rVV10": 2.99, "rev-vdW-DF2": 2.79, "RPBE": 2.62}, "deepest_minimum_over_the_solid_metal_eV": {"r²SCAN+rVV10": 1.16}, "top_over_the_solid_metal_eV": {"r²SCAN+rVV10": 4.12}}, "agreement": {"barrier_from_above": "The 4 functionals span 0.44 eV (15% of r²SCAN+rVV10's value), and agree on the sign.", "binding_energy": "The 4 functionals span 0.40 eV (16% of r²SCAN+rVV10's value), and agree on the sign.", "top_over_the_free_atom": "The 4 functionals span 0.33 eV (87% of r²SCAN+rVV10's value), and agree on the sign."}, "rates": {"about": "log₁₀ of the passages a second of an atom at the upper landing, by Arrhenius's law with an assumed, and not calculated, attempt frequency of 10¹³ per second. It leaves out getting away on the far side, and the atom's leaving by easier ways.", "at_100_C": {"r²SCAN+rVV10": -25.9, "HSE06+rVV10": -23.3, "rev-vdW-DF2": -21.4, "RPBE": -20.0, "spread_in_decades": 5.9}, "at_400_C": {"r²SCAN+rVV10": -8.6, "HSE06+rVV10": -7.1, "rev-vdW-DF2": -6.1, "RPBE": -5.3, "spread_in_decades": 3.3}}, "landing_from_above": {"height_A": 2.59, "nearest_neighbours_A": {"S": [2.29, 2.29, 2.3]}, "guest_hirshfeld_moment_muB": 0.56, "guest_bader_charge_e": 1.71, "largest_move_of_a_sheet_atom_A": 0.22, "cell_moment_muB": {"r²SCAN+rVV10": 1.0, "HSE06+rVV10": 1.0, "rev-vdW-DF2": 1.0, "RPBE": 1.0}, "highest_filled_and_lowest_empty_level_from_the_upper_vacuum_eV": {"r²SCAN+rVV10": [-5.1, -5.03], "HSE06+rVV10": [-5.15, -4.9]}}, "deepest_minimum": {"height_A": 3.23, "nearest_neighbours_A": {"S": [2.56, 2.57, 2.57], "Zr": [3.38]}, "guest_hirshfeld_moment_muB": 0.0, "guest_bader_charge_e": 1.05, "largest_move_of_a_sheet_atom_A": 0.41, "cell_moment_muB": {"r²SCAN+rVV10": 1.0, "HSE06+rVV10": 1.0, "rev-vdW-DF2": 1.0, "RPBE": 1.0}, "about_the_moments": "On the finer k-mesh r²SCAN+rVV10 gives the cell 0.49 μB, so these moments, and the splitting of any levels, come partly from the coarser one.", "highest_filled_and_lowest_empty_level_from_the_upper_vacuum_eV": {"r²SCAN+rVV10": [-5.24, -5.16], "HSE06+rVV10": [-5.27, -5.01]}}, "top_of_the_path": {"height_A": -0.09, "nearest_neighbours_A": {"S": [2.14, 2.27, 2.27], "Zr": [2.56, 2.89, 2.89]}, "guest_hirshfeld_moment_muB": 0.0, "guest_bader_charge_e": 2.21, "sheet_bonds_opened": ["S–Zr from 2.57 to 4.42 Å"], "largest_move_of_a_sheet_atom_A": 1.4, "cell_moment_muB": {"r²SCAN+rVV10": 1.0, "HSE06+rVV10": 1.0, "rev-vdW-DF2": 1.0, "RPBE": 1.0}, "about_the_moments": "On the finer k-mesh r²SCAN+rVV10 gives the cell 0.56 μB, so these moments, and the splitting of any levels, come partly from the coarser one.", "highest_filled_and_lowest_empty_level_from_the_upper_vacuum_eV": {"r²SCAN+rVV10": [-5.33, -5.18], "HSE06+rVV10": [-5.37, -5.03]}, "energy_of_bending_the_sheet_alone_eV": 4.97}, "path": {"about": "From above to below, in r²SCAN+rVV10, without the finer mesh. Energies count from the landing from above, and the images' include the smearing's entropy.", "steps": [{"minimum_eV": 0.0, "height_A": 2.59, "nearest_neighbours_A": {"S": [2.29, 2.29, 2.3]}}, {"hop": "not climbed, as it looked far lower than the highest"}, {"minimum_eV": 0.51, "height_A": 1.03, "nearest_neighbours_A": {"S": [2.21, 2.21, 2.32, 2.4], "Zr": [2.86]}}, {"hop": "climbed", "top_eV": 2.58, "images_height_A": [1.03, 1.9, 1.73, 0.89, -0.09, -0.82, -1.12, -1.7, -2.59], "images_eV": [0.51, 0.89, 0.92, 1.6, 2.58, 1.67, 0.9, 0.45, 0.0], "images_cell_moment_muB": [1.0, 1.0, 1.0, 1.0, 1.0, 1.0, 1.0, 1.0, 1.0]}, {"minimum_eV": 0.0, "height_A": -2.59, "nearest_neighbours_A": {"S": [2.29, 2.29, 2.3]}}]}, "structures": {"about": "Cartesian positions in Å, from r²SCAN+rVV10, of the guest and of 24 of the sheet's atoms about its way.", "cell": [[14.714, 0.0, 0.0], [-7.357, 12.742, 0.0], [0.0, 0.0, 17.0]], "empty": ["Zr -0.92 1.59 0.00", "S 0.92 0.53 1.44", "S -0.92 -0.53 -1.44", "Zr -2.76 4.78 0.00", "S -0.92 3.72 1.44", "S -2.76 2.65 -1.44", "Zr 0.92 -1.59 0.00", "S 2.76 -2.65 1.44", "S 0.92 -3.72 -1.44", "Zr 2.76 1.59 0.00", "S 4.60 0.53 1.44", "S 2.76 -0.53 -1.44", "Zr 0.92 4.78 0.00", "S 2.76 3.72 1.44", "S 0.92 2.65 -1.44", "Zr 4.60 -1.59 0.00", "S 4.60 2.65 -1.44", "Zr -4.60 1.59 0.00", "S -2.76 0.53 1.44", "S -4.60 -0.53 -1.44", "Zr -0.92 -4.78 0.00", "Zr -2.76 -1.59 0.00", "S -0.92 -2.65 1.44", "S -2.76 -3.72 -1.44"], "landing_from_above": ["Al -0.92 -0.53 2.50", "Zr -0.92 1.66 -0.20", "S 0.85 0.49 1.45", "S -0.91 -0.53 -1.54", "Zr -2.76 4.80 0.00", "S -0.92 3.65 1.40", "S -2.82 2.67 -1.47", "Zr 0.98 -1.63 -0.19", "S 2.70 -2.62 1.41", "S 0.91 -3.78 -1.46", "Zr 2.83 1.63 0.02", "S 4.56 0.51 1.50", "S 2.80 -0.49 -1.48", "Zr 0.92 4.80 0.00", "S 2.72 3.70 1.49", "S 0.98 2.66 -1.49", "Zr 4.61 -1.60 0.00", "S 4.63 2.67 -1.38", "Zr -4.68 1.64 0.02", "S -2.69 0.48 1.45", "S -4.64 -0.48 -1.48", "Zr -0.92 -4.86 0.03", "Zr -2.82 -1.63 -0.21", "S -0.93 -2.57 1.45", "S -2.73 -3.78 -1.48"], "deepest_minimum": ["Al 2.76 1.59 2.97", "Zr -0.95 1.61 -0.03", "S 1.04 0.60 1.35", "S -0.93 -0.54 -1.43", "Zr -2.77 4.78 0.08", "S -0.88 3.69 1.46", "S -2.79 2.68 -1.43", "Zr 0.92 -1.63 -0.03", "S 2.75 -2.61 1.46", "S 0.93 -3.75 -1.43", "Zr 2.76 1.59 -0.41", "S 4.49 0.60 1.35", "S 2.77 -0.63 -1.56", "Zr 0.89 4.80 -0.02", "S 2.77 3.59 1.35", "S 0.84 2.71 -1.56", "Zr 4.60 -1.62 -0.01", "S 4.67 2.70 -1.59", "Zr -4.60 1.59 0.05", "S -2.72 0.54 1.46", "S -4.60 -0.52 -1.41", "Zr -0.92 -4.78 0.05", "Zr -2.76 -1.59 0.01", "S -0.90 -2.63 1.46", "S -2.75 -3.73 -1.41"], "top_of_the_path": ["Al 0.45 0.80 -0.01", "Zr -1.50 1.93 -1.23", "S 1.13 0.41 1.97", "S -0.69 -0.56 -1.42", "Zr -2.86 4.83 -0.21", "S -1.03 3.44 0.86", "S -3.43 3.04 -2.06", "Zr 1.12 -1.94 0.62", "S 2.99 -2.85 1.82", "S 0.98 -3.61 -1.19", "Zr 3.16 1.59 0.62", "S 4.88 0.42 1.82", "S 2.66 -0.47 -0.91", "Zr 0.85 4.82 -0.09", "S 2.67 3.85 1.56", "S 1.06 2.48 -1.42", "Zr 4.71 -1.66 0.22", "S 4.53 2.55 -1.19", "Zr -4.70 1.65 -0.21", "S -2.58 0.77 0.86", "S -4.61 -0.56 -1.63", "Zr -0.95 -4.78 0.10", "Zr -2.83 -1.55 -0.09", "S -1.07 -2.64 1.56", "S -2.67 -3.71 -1.49"]}, "notes_on_the_results": {"doubts": ["The finer k-mesh moved r²SCAN+rVV10's barrier from 2.57 to 2.88 eV, so it probably depends on the cell's size too. On that mesh the guest leaves a band partly filled, which at this coverage costs an energy that a lone atom wouldn't pay."]}, "run_times": ["relaxation with r²SCAN+rVV10 in our DFT code (3 atoms): 7 s on 8 vCPUs (AMD EPYC).", "starting structures, relaxed by the learned potential PET-MAD-S 1.6 (48 atoms): 31 s on 4 vCPUs (AMD EPYC).", "r²SCAN+rVV10 relaxations in our DFT code, with searches for lower electronic states, 9 runs (48 to 49 atoms): 28 to 361 s each on 16 vCPUs (AMD EPYC, AMD EPYC 9755, Intel Xeon).", "a search for resting places and paths, by the learned potential PET-MAD-S 1.6 (49 atoms): 855 s on 8 vCPUs (AMD EPYC).", "r²SCAN+rVV10 climbing elastic band in our DFT code, with a search for lower electronic states at its top (49 atoms): 730 s on 16 vCPUs (AMD EPYC).", "single points in our DFT code, with searches for lower electronic states, by r²SCAN+rVV10, rev-vdW-DF2, RPBE, 6 runs (1 to 49 atoms): 78 to 478 s each on 16 vCPUs (AMD EPYC, AMD EPYC 9755).", "HSE06+rVV10 single point in our DFT code, started from r²SCAN+rVV10's, with searches for lower electronic states, 4 runs (1 to 49 atoms): 19 to 28 s each on one H200.", "HSE06+rVV10 single point in our DFT code, started from r²SCAN+rVV10's, with searches for lower electronic states (49 atoms): 36 s on one H100.", "single points in our DFT code, with searches for lower electronic states, by r²SCAN+rVV10 (48 atoms): 53 s on 16 vCPUs (AMD EPYC).", "r²SCAN+rVV10 relaxation of the solid metal in our DFT code (1 atoms): 9 s on 8 vCPUs (AMD EPYC)."]}